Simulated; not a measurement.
{"title": "Later ligand exchange, on amorphous Ta₂O₅ with 4.7 OH per nm²: first Zr(NMe₂)₄ binds at O–H and loses NMe₂ as HNMe₂; and in this step the grafted group loses NMe₂ as HNMe₂ to another O–H", "sort": "later ligand exchange", "process": "Steps of this sort occur in a precursor's half-cycle of atomic layer deposition. These molecules and this surface are one of many combinations that were calculated for comparison, and need not be a working process.", "equation": "O–H* + O–Zr(NMe₂)₃* → (O)₂Zr(NMe₂)₂* + HNMe₂", "notation": "A star marks what is bound to the surface. The atoms before a grafted atom count the surface's hydrogens that its ligands have taken, and it may be bonded to more. NMe₂ is dimethylamido.", "surface": "amorphous Ta₂O₅ with 4.7 OH per nm², carrying the product of O–H* + Zr(NMe₂)₄ → O–Zr(NMe₂)₃* + HNMe₂. Its Zr atom is bonded to two O and one OH of the face's own", "molecules": ["Zr(NMe₂)₄, tetrakis(dimethylamido)zirconium (TDMAZ)", "HNMe₂, dimethylamine"], "series": [{"series": "on several surfaces: first Zr(NMe₂)₄ binds at X–H and loses NMe₂ as HNMe₂; and in this step the grafted group loses NMe₂ as HNMe₂ to another X–H", "what_changes": "the surface", "here": "amorphous Ta₂O₅ with 4.7 OH per nm²"}, {"series": "on amorphous Ta₂O₅ with 4.7 OH per nm²: first M(NMe₂)₄ binds at O–H and loses NMe₂ as HNMe₂; and in this step the grafted group loses NMe₂ as HNMe₂ to another O–H", "what_changes": "the central atom M", "here": "Zr"}, {"series": "on amorphous Ta₂O₅ with 4.7 OH per nm²: first ZrL₄ binds at O–H and loses L as HL; and in this step the grafted group loses L as HL to another O–H", "what_changes": "the ligand L", "here": "NMe₂"}, {"series": "on amorphous Ta₂O₅ with 4.7 OH per nm²: first a precursor of Zr binds at O–H and loses NMe₂ as HNMe₂; and in this step the grafted group loses NMe₂ as HNMe₂ to another O–H", "what_changes": "the rest of the precursor", "here": "Zr(NMe₂)₄"}, {"series": "on amorphous Ta₂O₅ with 4.7 OH per nm²: Zr(NMe₂)₄ loses one NMe₂ after another, the first as it arrives from the gas", "what_changes": "the number of ligands already lost", "here": 1}], "method": {"slab": "The slab was cut from a glass that the learned potential PET-MAD-S 1.6 quenched from the melt, and that r²SCAN+rVV10 relaxed to zero stress. Its lower part is held, and carries three split water molecules. That potential placed the water, and annealed the slab, and r²SCAN+rVV10 then chose among several forms. This is one patch of 1.3 nm² of one glass, whose sites differ from each other and from other patches'. For this record DFT relaxed all but the 49 held atoms of the slab's 129 (Ta₂₄ZrC₆H₂₉N₃O₆₆), in a periodic cell of 11.13 by 11.42 Å at 92° (1.27 nm²) that is 27.5 Å high.", "dft": "Plane-wave PAW DFT in our DFT code, with a cutoff of 540 eV (around which the plane waves fade out), the Γ point alone, Gaussian smearing of 0.01 eV and a dipole correction. Each gas is one molecule in a box, at the same cutoff. Structures were converged on r²SCAN+rVV10's own forces, to 0.03 eV/Å unless a doubt says otherwise, by our optimiser, in which a learned potential only chooses the next point. Each energy is then a single point with a search for lower electronic states, magnetic ones included. The values in HSE06-D3(BJ), rev-vdW-DF2, RPBE and ωB97M-V are such single points on r²SCAN+rVV10's structures, and not those methods' own minima or saddles. RPBE has no dispersion term, so can put a state that dispersion binds, as it does a large adsorbed molecule, far too high.", "search": "Paths were searched with the potential PET-MAD (PET-MAD-S 1.6, learned from r²SCAN without spin), with D3(BJ) added. From 1 choice of reacting atoms it relaxed 201 poses with the bonds half made, tried to climb from 15 of them to saddles, and drove the bonds from 20 other starts, and found 21 paths, repeats included. A second learned potential made 70 further searches for saddles. One of the lowest paths was then tried in DFT. Each saddle has a negative curvature in DFT, and was followed down on both sides. A lower path, or another reaction altogether, may exist.", "zero_point_terms": "They are harmonic, from the vibrations of 17 atoms at and around the reacting bonds, with all the others held. Each is for r²SCAN+rVV10's own states, and needn't suit a method whose value is between others.", "warnings": "The optimiser's points go through the program's interface for dynamics, which can warn of a trajectory's energy whenever the search jumps to an unrelated structure. A real change of electronic state at a given structure shows against its single point, and is then listed as a doubt."}, "known_errors": ["This sort of step missed our check against measurements. Against 4 measured apparent activation energies, of silanes with silica's OH and of water with Al–CH₃, with zero-point terms added, r²SCAN+rVV10 was off by 0.27 eV on average (31% of their mean size), and too low in 2. On the same structures the error was 0.26 eV (30%) in HSE06-D3(BJ), 0.28 eV (33%) in rev-vdW-DF2, 0.48 eV (56%) in RPBE. Of 5 differences over 0.3 eV between those cases, r²SCAN+rVV10 had the right sign in 3, and was off by 0.45 eV (55%) on average. One reference was measured in supercritical CO₂, and one is our slope through two measured rates. No barrier of a metal precursor, or on a nitride, was checked. As a rough test of energies, one molecule's ligand exchanges in r²SCAN+rVV10 released this share of a whole cycle's measured heat, which includes the film's condensation: 72% for Al₂O₃.", "In 97 random steps of this kind, searched with one potential, a second search with twice the tries found a path more than 0.1 eV lower, or one with no barrier, in 16, where barriers averaged 0.9 eV. Three slower ones hadn't ended, and neither search can find a mechanism that wasn't among its routes.", "On our structures, mostly of non-metals, VASP's single points repeated 133 of r²SCAN+rVV10's barriers to 0.008 eV on average (1% of their mean size), and 159 reaction energies to 0.012 eV (1%). A finer k-mesh moved such values by under 0.01 eV on average (under 1%), and by 0.17 eV at most.", "Energies are electronic ones, extrapolated to no smearing, with no zero-point, thermal or entropy terms and no spin–orbit coupling. They hold for this slab and coverage, and the slab's size wasn't varied for this case."], "doubts": ["Some of these results are doubtful; see the notes after them."], "reacting_bonds": {"site_and_mechanism": "at the bound HNMe₂", "bonds_to_break": ["Zr102–N122"]}, "outcome": "One saddle was found on the path. The path's largest rise is from the path's start to the products apart.", "values": [{"quantity": "barrier", "definition": "The energy of the saddle less that of the path's start.", "eV": {"r²SCAN+rVV10": 0.6, "HSE06-D3(BJ)": 0.47, "rev-vdW-DF2": 0.52, "RPBE": 0.1, "ωB97M-V": 0.61}, "agreement": "The slab's 4 methods with dispersion span 0.14 eV, or 23% of r²SCAN+rVV10's value.", "zero_point_term_to_add_eV": {"r²SCAN+rVV10": -0.06}}, {"quantity": "reverse barrier", "definition": "The energy of the saddle less that of the path's end.", "eV": {"r²SCAN+rVV10": 0.11, "HSE06-D3(BJ)": 0.14, "rev-vdW-DF2": 0.15, "RPBE": 0.12, "ωB97M-V": 0.06}, "agreement": "The slab's 4 methods with dispersion span 0.09 eV, or 82% of r²SCAN+rVV10's value.", "zero_point_term_to_add_eV": {"r²SCAN+rVV10": -0.02}}, {"quantity": "largest rise", "definition": "Each method's own largest rise from one state to a later one, between the reactants and the products, among the states that it calculated. In r²SCAN+rVV10 it's from the path's start to the products apart.", "eV": {"r²SCAN+rVV10": 1.18, "HSE06-D3(BJ)": 1.05, "rev-vdW-DF2": 0.99, "RPBE": 0.1, "ωB97M-V": 1.21}, "agreement": "The slab's 4 methods with dispersion span 0.22 eV, or 19% of r²SCAN+rVV10's value.", "zero_point_term_to_add_eV": {"r²SCAN+rVV10": -0.1}}, {"quantity": "reaction energy", "definition": "The energy of the products apart less that of the surface before the step. It's negative where the step releases energy. The surface after was relaxed from this path's end, and may not be in its lowest form.", "eV": {"r²SCAN+rVV10": 1.16, "HSE06-D3(BJ)": 1.03, "rev-vdW-DF2": 0.97, "RPBE": -0.53, "ωB97M-V": 1.17}, "agreement": "The slab's 4 methods with dispersion agree on the sign, and span 0.20 eV, or 17% of r²SCAN+rVV10's value. RPBE, without dispersion, has the opposite sign to r²SCAN+rVV10.", "zero_point_term_to_add_eV": {"r²SCAN+rVV10": -0.09}}, {"quantity": "reaction energy before anything leaves", "definition": "The energy of the path's end less that of the surface before the step.", "eV": {"r²SCAN+rVV10": 0.47, "HSE06-D3(BJ)": 0.31, "rev-vdW-DF2": 0.35, "RPBE": -0.3, "ωB97M-V": 0.5}, "agreement": "The slab's 4 methods with dispersion agree on the sign, and span 0.19 eV, or 40% of r²SCAN+rVV10's value. RPBE, without dispersion, has the opposite sign to r²SCAN+rVV10.", "zero_point_term_to_add_eV": {"r²SCAN+rVV10": -0.02}}, {"quantity": "desorption energy of what leaves", "definition": "The energy of the products apart less that of the path's end. It includes the surface's relaxation afterwards, and no barrier to it was searched for.", "eV": {"r²SCAN+rVV10": 0.69, "HSE06-D3(BJ)": 0.72, "rev-vdW-DF2": 0.61, "RPBE": -0.23, "ωB97M-V": 0.66}, "agreement": "The slab's 4 methods with dispersion agree on the sign, and span 0.11 eV, or 16% of r²SCAN+rVV10's value. RPBE, without dispersion, has the opposite sign to r²SCAN+rVV10.", "zero_point_term_to_add_eV": {"r²SCAN+rVV10": -0.07}}], "notes": ["A separate search over sites and conformers found no product of this equation alone that lies more than 0.05 eV below this path's.", "No rate is given, since the barrier or the vibrations that were calculated don't support one."], "states": {"about": "All of these are r²SCAN+rVV10's, unless a key names another method. An atom's number is its place in the cell, and a bonded neighbour is any atom within about 1.3 times the sum of the covalent radii, which at a saddle can be a mere contact. Energies count from the surface before the step, with any arriving gas far away. An imaginary wavenumber is from DFT's curvature along a direction that the optimiser's model gave, so its size is a lower limit. Stiff vibrations are the harmonic ones above 1300 cm⁻¹, of the atoms around the reacting bonds alone. A slab's gap and edges are those of the whole thin slab at its k-points, surface states and underside included, so they aren't the material's own. Where a molecule has no bound empty level, its LUMO is a state of its box. The dipole is the whole cell's, and is positive where its positive end is on top.", "in_order": [{"state": "the surface before the step", "is": "a minimum", "energy_eV": 0.0, "lengths_Å": {"Zr102–N122": 2.37}, "bonded_neighbours_Å": {"Zr102": "N113 2.07, N104 2.09, N122 2.37, O84 2.09, O100 2.25, O64 2.32", "N122": "H99 1.03, C121 1.48, C123 1.48, Zr102 2.37"}, "bader_charges_e": {"Zr102": 2.54, "N122": -1.15}, "gap_eV": {"r²SCAN+rVV10": 2.9, "HSE06-D3(BJ)": 3.82}, "band_edges_from_the_vacuum_eV": {"r²SCAN+rVV10": {"highest_filled": -5.4, "lowest_empty": -2.49}, "HSE06-D3(BJ)": {"highest_filled": -6.01, "lowest_empty": -2.19}}, "dipole_e_Å": 0.66}, {"state": "the path's start", "is": "a minimum", "energy_eV": -0.03, "lengths_Å": {"Zr102–N122": 2.43}, "bonded_neighbours_Å": {"Zr102": "N113 2.06, N104 2.12, N122 2.43, O84 2.12, O100 2.17, O94 2.31", "N122": "H99 1.02, C123 1.48, C121 1.48, Zr102 2.43"}, "bader_charges_e": {"Zr102": 2.55, "N122": -1.11}, "gap_eV": {"r²SCAN+rVV10": 2.8, "HSE06-D3(BJ)": 3.74}, "dipole_e_Å": 0.79, "other_bonds_since_the_reactants": "O94–Zr102 formed, and O64–Zr102 parted"}, {"state": "the saddle", "is": "a saddle", "energy_eV": 0.57, "lengths_Å": {"Zr102–N122": 3.59}, "imaginary_wavenumber_per_cm": 61, "bonded_neighbours_Å": {"Zr102": "N113 2.02, N104 2.04, O84 2.10, O100 2.14, O94 2.19, C114 2.73", "N122": "H99 1.02, C121 1.46, C123 1.47"}, "bader_charges_e": {"Zr102": 2.5, "N122": -1.05}, "gap_eV": {"r²SCAN+rVV10": 2.7, "HSE06-D3(BJ)": 3.66}, "dipole_e_Å": 0.67, "other_bonds_since_the_reactants": "O94–Zr102 formed, and O64–Zr102 parted"}, {"state": "the path's end", "is": "a minimum", "energy_eV": 0.47, "lengths_Å": {"Zr102–N122": 4.03}, "bonded_neighbours_Å": {"Zr102": "N113 2.03, N104 2.03, O84 2.09, O100 2.12, O94 2.19, C114 2.83", "N122": "H99 1.02, C121 1.46, C123 1.47"}, "bader_charges_e": {"Zr102": 2.49, "N122": -1.04}, "gap_eV": {"r²SCAN+rVV10": 2.88, "HSE06-D3(BJ)": 3.84}, "dipole_e_Å": 0.71, "other_bonds_since_the_reactants": "O94–Zr102 formed, and O64–Zr102 parted"}, {"state": "the surface after the step", "is": "a minimum", "stiff_vibrations_per_cm": [3739], "bonded_neighbours_Å": {"Zr102": "N104 2.02, N113 2.02, O84 2.08, O100 2.14, O94 2.21, C114 2.81"}, "bader_charges_e": {"Zr102": 2.49}, "gap_eV": {"r²SCAN+rVV10": 2.9, "HSE06-D3(BJ)": 3.85}, "band_edges_from_the_vacuum_eV": {"r²SCAN+rVV10": {"highest_filled": -5.39, "lowest_empty": -2.49}, "HSE06-D3(BJ)": {"highest_filled": -6.02, "lowest_empty": -2.17}}, "dipole_e_Å": 0.66, "other_bonds_since_the_reactants": "O94–Zr102 formed, and O64–Zr102 parted"}, {"state": "the leaving gas", "is": "a molecule of C₂H₇N", "bonded_neighbours_Å": {"N122": "H99 1.01, C123 1.45, C121 1.45"}, "bader_charges_e": {"N122": -1.03}, "homo_lumo_gap_eV": {"r²SCAN+rVV10": 5.15, "HSE06-D3(BJ)": 5.6}}]}, "structures": {"about": "Positions in Å of the reacting groups and the atoms that hold them, with the vacuum along +z. The slab is periodic in its plane, so two bonded atoms may be printed a cell apart. The minima and saddles are r²SCAN+rVV10's.", "the path's start": "O84 5.38 9.73 16.07; O94 5.87 11.18 17.92; H99 6.67 6.31 17.90; O100 3.77 8.09 17.07; Zr102 5.55 8.90 18.01; N104 7.66 8.81 18.22; N113 4.72 9.35 19.84; C114 3.59 8.52 20.24; C121 6.31 6.34 19.88; N122 5.86 6.53 18.48; C123 4.85 5.51 18.14; H124 7.03 7.11 20.14; H125 5.45 6.42 20.54; H126 6.77 5.35 19.99; H127 4.60 5.55 17.08; H128 5.24 4.51 18.36; H129 3.95 5.67 18.74", "the saddle": "O84 5.35 9.80 16.12; O94 5.82 11.37 17.91; H99 6.00 5.79 17.80; O100 3.83 8.07 17.12; Zr102 5.28 9.26 18.15; N104 7.08 8.56 18.78; N113 4.30 9.90 19.80; C114 3.96 8.65 20.47; C121 5.84 5.50 19.79; N122 5.24 5.68 18.47; C123 4.49 4.48 18.09; H124 6.42 6.38 20.06; H125 5.05 5.37 20.53; H126 6.50 4.62 19.83; H127 4.10 4.58 17.08; H128 5.11 3.57 18.14; H129 3.64 4.36 18.77", "the path's end": "O84 5.32 9.83 16.13; O94 5.83 11.44 17.90; H99 5.56 5.49 17.44; O100 3.90 7.96 17.12; Zr102 5.06 9.41 18.16; N104 6.65 8.49 19.03; N113 3.81 10.16 19.56; C114 3.33 9.06 20.37; C121 4.98 5.53 19.38; N122 4.69 5.40 17.96; C123 4.18 4.05 17.68; H124 5.43 6.50 19.58; H125 4.05 5.46 19.94; H126 5.66 4.75 19.75; H127 4.06 3.91 16.62; H128 4.87 3.28 18.07; H129 3.21 3.93 18.17"}, "notes_on_the_results": {"doubts": ["The hydrogen had already passed to the ligand as the surface relaxed, so this step is only the HNMe₂ leaving.", "On the prepared surface one NMe₂ had taken a further hydrogen, which the equations don't show.", "At the saddle none of the step's own bonds is clearly forming or breaking: each is either well beyond a bond's length or little changed by the unstable mode, in which H127 moves most. So it's either a very loose saddle or that of another motion on the way, such as a group's turning. Values that rest on it are this path's, and a better path may lie lower."]}, "run_times": ["search for the lowest product with the learned potential PET-MAD and D3(BJ), 2 runs (129 to 139 atoms): 587 to 804 s each on 16 vCPUs (AMD EPYC).", "first guesses at the step's saddles with the learned potential PET-MAD and D3(BJ), 2 runs (129 to 139 atoms): 320 to 1,129 s each on 16 vCPUs (AMD EPYC, Intel Xeon).", "relaxations with a learned potential, and not DFT, 2 runs (119 to 129 atoms): 11 to 51 s each on one shared H100.", "checks of the proposed structures with the learned potential PET-MAD and D3(BJ), 2 runs (129 to 139 atoms): 64 to 82 s each on 8 vCPUs (Intel Xeon).", "r²SCAN+rVV10 relaxation in our DFT code, with the learned potential PET-MAD choosing the steps, 11 runs (102 to 129 atoms): 64 to 423 s each on 16 vCPUs (AMD EPYC, Intel Xeon).", "r²SCAN+rVV10 single point in our DFT code, with a search for lower electronic states, 15 runs (102 to 129 atoms): 101 to 576 s each on 16 vCPUs (AMD EPYC, Intel Xeon, Intel Xeon 6975P-C).", "r²SCAN+rVV10 relaxation of a molecule in our DFT code, with the learned potential PET-MAD choosing the steps (37 atoms): 56 s on 16 vCPUs (AMD EPYC).", "r²SCAN+rVV10 single point of a molecule in our DFT code, with a search for lower electronic states (37 atoms): 48 s on 16 vCPUs (AMD EPYC).", "search for the step's paths with the learned potential PET-MAD and D3(BJ) (129 atoms): 2,509 s on 16 vCPUs (Intel Xeon).", "searches for saddles and their ends with a learned potential, and not DFT, 2 runs (129 atoms): 15 to 99 s each on one shared H100.", "r²SCAN+rVV10 search for saddles and their ends in our DFT code, with the learned potential PET-MAD choosing the steps (129 atoms): 467 s on 16 vCPUs (AMD EPYC).", "r²SCAN+rVV10 relaxation of a molecule in our DFT code, with the learned potential PET-MAD choosing the steps, 2 runs (10 atoms): 29 s each on 8 vCPUs (AMD EPYC).", "r²SCAN+rVV10 single point of a molecule in our DFT code, with a search for lower electronic states, 2 runs (10 atoms): 22 to 33 s each on 8 vCPUs (AMD EPYC, AMD EPYC 9755).", "rev-vdW-DF2 single point of a molecule in our DFT code, with a search for lower electronic states (10 atoms): 21 s on 8 vCPUs (AMD EPYC 9755).", "RPBE single point of a molecule in our DFT code, with a search for lower electronic states (10 atoms): 8 s on 8 vCPUs (AMD EPYC 9755).", "HSE06-D3(BJ) single point of a molecule in our DFT code, with a search for lower electronic states (10 atoms): 22 s on 8 vCPUs (AMD EPYC 9755).", "ωB97M-V single point of a molecule in our DFT code, with a search for lower electronic states (10 atoms): 110 s on 8 vCPUs (Intel Xeon).", "rev-vdW-DF2 single point in our DFT code, with a search for lower electronic states (129 atoms): 55 s on 16 vCPUs (AMD EPYC).", "RPBE single point in our DFT code, with a search for lower electronic states (129 atoms): 75 s on 16 vCPUs (Intel Xeon).", "HSE06-D3(BJ) single point in our DFT code, with a search for lower electronic states (129 atoms): 20 s on one H100.", "ωB97M-V single point in our DFT code, with a search for lower electronic states (129 atoms): 40 s on one H100.", "rev-vdW-DF2 single points on 4 structures in our DFT code, with a search for lower electronic states (129 atoms): 483 s on 16 vCPUs (AMD EPYC 9755).", "RPBE single points on 4 structures in our DFT code, with a search for lower electronic states (129 atoms): 293 s on 16 vCPUs (Intel Xeon 6975P-C).", "HSE06-D3(BJ) single points on 4 structures in our DFT code, with a search for lower electronic states (129 atoms): 100 s on one H100.", "ωB97M-V single points on 4 structures in our DFT code, with a search for lower electronic states (129 atoms): 198 s on one H100.", "r²SCAN+rVV10 force constants by finite differences in our DFT code, 5 runs (119 to 129 atoms): 485 to 1,913 s each on 16 vCPUs (AMD EPYC, AMD EPYC 9755).", "r²SCAN+rVV10 force constants by finite differences in our DFT code (10 atoms): 235 s on 8 vCPUs (AMD EPYC 9755)."]}